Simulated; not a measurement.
{"material": "amorphous SiO₂/largely crystalline HfO₂ with an oxide layer of 75% Sr and 25% Ti", "family": "dipole layers between amorphous silica and largely crystalline hafnia", "design": {"dopant": "Ti", "codopant": "Sr", "share": 75}, "added_cations_1e14_per_cm2": {"Sr": 5.44, "Ti": 1.81}, "method": "Learned potentials made this structure. NEP89 quenched the two films, and PET-MAD relaxed them, and then, with every mass set to 25 u, melted the middle of the stack at 5000 K, held it at 3200 K for 4.5 ps, cooled it to 1400 K in 9 ps and then to 100 K, and relaxed it. r²SCAN at 500 eV (PAW, Γ point, dipole correction) then relaxed it for up to 12 steps, towards 0.12 eV/Å. Atoms tagged 0 stayed where the potentials put them, and those tagged 2 moved as one body. The undoped stacks' and crystalline oxides' values were calculated beforehand in the DFT code, with the same PAW files. A threshold shift is the vacuum step of a blank, which is the same stack with a layer of HfO₂, less this stack's.", "check_against_measurements": "This method missed its check: for six elements, differences between mean shifts were 0.32 V off, where 0.25 was allowed and predicting no change gives 0.44. That supports a large change's direction, and not its size. The other quantities are unchecked. Measured with Sr alone, in other stacks: the most negative of five caps of unknown dose (Kirsch et al., Applied Physics Letters, 2008), whose shifts were 0.25 to 0.6 V in size (Sivasubramani et al., VLSI Symposium 2007). Measured with Ti alone, in other stacks: about +0.25 V for 1 nm of its oxide (Maeng et al., Applied Physics Letters 96, 082905, 2010).", "limits": "There is no silicon channel, gate metal or fixed charge, and the layer was put at the interface by hand. The potentials have no explicit long-range electrostatics. PET-MAD's energies favour large dipoles more than r²SCAN's do, so it probably exaggerates differences between layers. The slab's free faces can set its gap. The melt's height is fixed by an assumed volume for each oxide, which the added thickness mostly repeats.", "note": "This is one small glass. Its step scatters from glass to glass by 0.6 to 1.2 V, depending on the layer, so only the mean of many is a prediction. A state's shares are as the DFT code divides it among the atoms, and another division would give other shares.", "zero_of_the_shifts": "The blank only adds HfO₂ to HfO₂, which should shift nothing, yet its vacuum step lies 0.26 ± 0.05 V from that of the stack with no layer, for an unknown cause. So the zero of these shifts is unsure by about that much, and those from the blank were mostly more negative than the measured ones.", "threshold_shift_of_all_cells_V": {"mean": -0.927, "standard_error": 0.08, "cells": 128, "mean_from_the_stack_with_no_layer": -0.662}, "r2SCAN": {"vacuum_step_hafnia_less_silica_eV": -1.847, "slab_gap_eV": 3.108, "highest_filled_state_shares": {"Si": 0.03, "O": 0.95, "Hf": 0.01, "Ti": 0.0, "Sr": 0.0}, "lowest_empty_state_shares": {"Si": 0.0, "O": 0.2, "Hf": 0.02, "Ti": 0.76, "Sr": 0.01}, "threshold_shift_V": 0.064, "largest_force_left_eV_per_angstrom": 0.068, "dopants": {"Sr": {"effective_coordination_number": 6.19, "oxygen_bond_angstrom": 2.613, "share_of_its_oxygens_on_Si": 0.41, "share_of_its_oxygens_on_Hf": 0.67}, "Ti": {"effective_coordination_number": 4.11, "oxygen_bond_angstrom": 1.861, "share_of_its_oxygens_on_Si": 0.33, "share_of_its_oxygens_on_Hf": 0.67}}, "Si_O_Si_bridges": 43, "oxygens_on_one_Si": 11, "O_O_bonds": 0}, "structure_from_the_learned_potentials": {"cell_angstrom": [10.5, 10.5, 29.0], "elements": "Si Si Si O O Si O Si O O O O O Si O Si O Si O O O Si O O Si O O O O O Si Si Si O Si Si O Si O O O O Si O Si O O O O O Si Si O O O Si Si O O O Si O O Si O O O O O O O O O O Hf O Hf Hf Hf O O Hf O O O O O O Hf Hf O Hf Hf O O Hf Hf O O Hf Hf Hf O O O Hf O Hf O Hf Hf O O O O O Hf O O Hf O O O O O O O O O O Hf O O O O O Hf O O Hf O O O Hf Ti O O Sr O Ti Sr Sr O O O Sr Sr Sr O O O O", "tags": "011111111000010101011101111100100011001111100111110000000001000010010111211122221121122112212122121221212111221211121122111121211211222121222221111111111111111111", "positions_angstrom": [[6.223, 4.49, 6.52], [6.164, 4.413, 9.633], [8.395, 2.537, 10.699], [3.89, 2.617, 12.355], [8.209, 9.347, 12.736], [1.116, 5.364, 11.004], [0.953, 4.844, 9.486], [9.782, 3.725, 13.014], [0.357, 3.194, 14.065], [4.187, 0.811, 5.87], [7.568, 8.087, 5.971], [6.368, 3.982, 8.048], [7.666, 4.291, 5.772], [4.857, 4.916, 14.564], [9.73, 7.758, 7.452], [4.625, 1.233, 11.918], [4.166, 2.169, 8.064], [9.072, 8.238, 11.906], [9.373, 4.705, 7.707], [6.577, 9.411, 10.385], [6.138, 0.971, 12.315], [2.416, 9.802, 12.644], [4.89, 8.663, 6.325], [3.954, 10.444, 12.762], [7.621, 3.516, 15.158], [6.439, 5.942, 9.882], [10.392, 4.862, 11.978], [8.214, 7.461, 10.788], [3.679, 10.112, 8.163], [10.27, 10.38, 7.18], [7.326, 10.39, 9.344], [9.988, 9.17, 8.194], [6.169, 7.696, 6.78], [6.127, 0.39, 8.345], [6.626, 7.56, 10.149], [3.979, 4.188, 11.752], [9.416, 6.224, 5.423], [9.2, 7.764, 5.918], [9.556, 3.146, 9.806], [2.473, 4.759, 11.645], [5.32, 6.333, 15.205], [10.283, 9.044, 11.17], [1.124, 8.559, 10.388], [8.571, 9.499, 8.871], [10.389, 3.931, 8.719], [6.097, 9.449, 14.546], [8.0, 1.099, 10.149], [7.11, 3.495, 10.597], [1.246, 6.976, 10.787], [1.423, 0.389, 13.209], [9.216, 4.729, 6.076], [3.746, 9.859, 6.543], [6.428, 7.874, 8.404], [5.076, 3.48, 5.915], [2.205, 9.547, 6.003], [0.645, 10.102, 5.847], [0.906, 2.618, 6.177], [0.977, 9.071, 8.814], [0.717, 1.18, 5.375], [4.673, 4.127, 10.301], [3.995, 2.358, 6.444], [5.842, 6.102, 6.482], [2.51, 2.918, 6.052], [4.596, 0.791, 8.826], [4.325, 0.982, 10.374], [0.59, 2.769, 7.797], [10.373, 3.712, 5.501], [2.342, 9.35, 11.085], [10.183, 8.895, 5.152], [6.058, 3.862, 14.961], [9.121, 2.446, 12.168], [4.733, 4.98, 12.933], [9.718, 4.663, 22.026], [8.007, 8.489, 19.537], [6.252, 2.16, 19.648], [2.416, 4.325, 18.915], [0.969, 0.528, 22.319], [6.218, 8.436, 23.416], [2.714, 3.19, 23.418], [6.218, 9.91, 22.027], [2.933, 1.509, 18.136], [9.569, 2.334, 19.79], [6.217, 1.938, 21.833], [0.979, 1.402, 19.882], [1.222, 7.958, 19.358], [4.466, 1.893, 23.791], [0.968, 1.898, 23.791], [4.503, 0.735, 20.109], [4.316, 10.386, 18.242], [9.718, 3.192, 23.418], [2.719, 9.913, 22.033], [9.796, 7.295, 19.701], [6.215, 3.189, 23.418], [6.516, 3.361, 18.012], [0.968, 7.146, 23.792], [9.721, 8.441, 23.42], [1.011, 0.585, 17.851], [2.718, 1.94, 21.833], [5.086, 8.597, 18.636], [4.467, 0.526, 22.318], [4.465, 5.775, 22.312], [8.262, 10.157, 18.426], [6.221, 7.187, 21.829], [2.661, 6.734, 17.606], [7.964, 1.894, 23.79], [0.98, 7.924, 17.249], [9.457, 1.268, 18.103], [2.889, 2.607, 19.802], [7.969, 7.144, 23.785], [0.967, 5.78, 22.316], [6.234, 7.276, 19.62], [0.964, 4.34, 23.845], [6.332, 0.644, 18.081], [9.872, 3.887, 18.615], [7.597, 1.839, 15.305], [4.466, 4.335, 23.839], [7.985, 4.636, 18.453], [0.699, 5.778, 20.304], [9.724, 1.943, 21.835], [2.718, 8.439, 23.418], [1.065, 6.584, 15.475], [4.684, 3.348, 19.904], [0.191, 8.974, 15.442], [8.064, 6.008, 20.126], [7.966, 4.336, 23.841], [7.846, 3.364, 20.115], [9.72, 9.913, 22.032], [6.647, 6.226, 17.964], [5.734, 7.696, 11.622], [6.217, 4.66, 22.026], [2.497, 6.334, 19.567], [8.0, 0.787, 20.18], [4.469, 7.142, 23.785], [2.716, 7.19, 21.831], [9.728, 7.192, 21.832], [4.508, 6.177, 20.095], [7.966, 5.775, 22.314], [9.825, 6.677, 17.769], [2.714, 4.663, 22.03], [7.967, 0.525, 22.318], [4.47, 9.583, 23.843], [7.966, 9.585, 23.844], [0.97, 9.589, 23.848], [6.239, 9.409, 12.512], [6.486, 0.277, 15.844], [3.553, 4.286, 15.291], [8.427, 4.157, 13.852], [4.582, 4.742, 17.592], [2.388, 9.55, 17.38], [0.692, 7.778, 14.238], [7.674, 7.06, 15.859], [3.98, 8.268, 15.561], [7.711, 9.602, 16.528], [10.18, 9.395, 18.102], [9.754, 7.372, 13.136], [9.83, 0.738, 14.344], [0.542, 4.286, 16.534], [2.605, 2.116, 14.601], [4.683, 0.212, 16.226], [0.888, 1.597, 16.231], [2.368, 8.448, 13.593], [8.345, 4.41, 16.334]]}, "structure_after_r2SCAN": {"cell_angstrom": [10.5, 10.5, 29.0], "elements": "Si Si Si O O Si O Si O O O O O Si O Si O Si O O O Si O O Si O O O O O Si Si Si O Si Si O Si O O O O Si O Si O O O O O Si Si O O O Si Si O O O Si O O Si O O O O O O O O O O Hf O Hf Hf Hf O O Hf O O O O O O Hf Hf O Hf Hf O O Hf Hf O O Hf Hf Hf O O O Hf O Hf O Hf Hf O O O O O Hf O O Hf O O O O O O O O O O Hf O O O O O Hf O O Hf O O O Hf Ti O O Sr O Ti Sr Sr O O O Sr Sr Sr O O O O", "tags": "011111111000010101011101111100100011001111100111110000000001000010010111211122221121122112212122121221212111221211121122111121211211222121222221111111111111111111", "positions_angstrom": [[6.223, 4.49, 6.52], [6.143, 4.417, 9.614], [8.375, 2.549, 10.677], [3.924, 2.678, 12.334], [8.137, 9.33, 12.704], [1.107, 5.401, 10.937], [0.941, 4.904, 9.417], [9.719, 3.848, 12.914], [0.28, 3.375, 13.998], [4.187, 0.811, 5.87], [7.568, 8.087, 5.971], [6.368, 3.982, 8.048], [7.666, 4.291, 5.772], [4.765, 5.068, 14.373], [9.73, 7.758, 7.452], [4.656, 1.294, 11.915], [4.166, 2.169, 8.064], [9.009, 8.226, 11.877], [9.373, 4.705, 7.707], [6.56, 9.423, 10.367], [6.154, 1.015, 12.348], [2.399, 9.913, 12.574], [4.89, 8.663, 6.325], [3.954, 10.496, 12.716], [7.523, 3.703, 14.949], [6.409, 5.942, 9.879], [10.339, 4.946, 11.857], [8.198, 7.471, 10.721], [3.679, 10.112, 8.163], [10.27, 10.38, 7.18], [7.327, 10.396, 9.339], [9.988, 9.17, 8.194], [6.169, 7.696, 6.78], [6.127, 0.39, 8.345], [6.603, 7.563, 10.117], [3.943, 4.214, 11.655], [9.416, 6.224, 5.423], [9.2, 7.764, 5.918], [9.549, 3.15, 9.795], [2.414, 4.704, 11.57], [5.22, 6.482, 15.015], [10.293, 9.012, 11.23], [1.13, 8.584, 10.385], [8.571, 9.499, 8.871], [10.389, 3.931, 8.719], [6.011, 9.454, 14.493], [8.002, 1.095, 10.159], [7.08, 3.493, 10.579], [1.31, 7.01, 10.788], [1.422, 0.526, 13.114], [9.216, 4.729, 6.076], [3.746, 9.859, 6.543], [6.428, 7.874, 8.404], [5.076, 3.48, 5.915], [2.205, 9.547, 6.003], [0.645, 10.102, 5.847], [0.906, 2.618, 6.177], [0.977, 9.071, 8.814], [0.717, 1.18, 5.375], [4.631, 4.117, 10.208], [3.995, 2.358, 6.444], [5.842, 6.102, 6.482], [2.51, 2.918, 6.052], [4.596, 0.791, 8.826], [4.369, 1.011, 10.374], [0.59, 2.769, 7.797], [10.373, 3.712, 5.501], [2.327, 9.446, 11.023], [10.183, 8.895, 5.152], [5.955, 4.004, 14.762], [9.109, 2.494, 12.14], [4.682, 5.124, 12.746], [9.575, 4.954, 21.752], [7.848, 8.767, 19.302], [6.13, 2.432, 19.368], [2.269, 4.567, 18.654], [0.826, 0.819, 22.046], [6.075, 8.727, 23.142], [2.571, 3.48, 23.145], [6.075, 10.201, 21.753], [2.792, 1.775, 17.846], [9.435, 2.6, 19.528], [6.074, 2.228, 21.56], [0.855, 1.643, 19.662], [1.116, 8.204, 19.114], [4.323, 2.184, 23.518], [0.825, 2.189, 23.518], [4.367, 0.993, 19.819], [4.183, 10.658, 17.947], [9.575, 3.482, 23.145], [2.576, 10.204, 21.759], [9.658, 7.6, 19.438], [6.072, 3.479, 23.144], [6.396, 3.625, 17.755], [0.825, 7.437, 23.518], [9.578, 8.732, 23.147], [0.887, 0.777, 17.666], [2.575, 2.231, 21.559], [4.978, 8.86, 18.286], [4.324, 0.817, 22.044], [4.322, 6.065, 22.038], [8.137, 10.412, 18.182], [6.078, 7.477, 21.556], [2.575, 6.985, 17.381], [7.821, 2.184, 23.516], [0.863, 8.13, 17.023], [9.353, 1.493, 17.873], [2.758, 2.855, 19.528], [7.826, 7.434, 23.511], [0.824, 6.07, 22.042], [6.11, 7.548, 19.33], [0.821, 4.631, 23.571], [6.219, 0.884, 17.776], [9.754, 4.139, 18.368], [7.523, 2.031, 15.11], [4.323, 4.625, 23.566], [7.873, 4.911, 18.19], [0.55, 6.052, 20.039], [9.581, 2.233, 21.561], [2.576, 8.729, 23.145], [1.02, 6.734, 15.316], [4.547, 3.599, 19.632], [0.087, 9.093, 15.234], [7.931, 6.29, 19.859], [7.823, 4.626, 23.567], [7.715, 3.638, 19.847], [9.577, 10.204, 21.758], [6.528, 6.495, 17.694], [5.703, 7.706, 11.582], [6.074, 4.951, 21.753], [2.368, 6.575, 19.327], [7.846, 1.068, 19.915], [4.326, 7.432, 23.511], [2.574, 7.481, 21.558], [9.585, 7.483, 21.559], [4.383, 6.452, 19.829], [7.824, 6.066, 22.04], [9.701, 6.91, 17.532], [2.572, 4.953, 21.756], [7.824, 0.815, 22.045], [4.327, 9.874, 23.57], [7.823, 9.876, 23.57], [0.827, 9.879, 23.575], [6.161, 9.418, 12.47], [6.39, 0.495, 15.629], [3.453, 4.454, 15.097], [8.324, 4.321, 13.638], [4.457, 5.0, 17.36], [2.279, 9.777, 17.165], [0.619, 7.867, 14.058], [7.568, 7.347, 15.501], [3.904, 8.394, 15.485], [7.693, 9.878, 16.277], [10.042, 9.589, 17.929], [9.607, 7.321, 13.115], [9.755, 0.856, 14.178], [0.465, 4.476, 16.314], [2.581, 2.209, 14.558], [4.556, 0.505, 15.928], [0.746, 1.699, 16.022], [2.318, 8.555, 13.503], [8.239, 4.628, 16.101]]}, "run_times": ["melt and quench of 2 cells with the learned potential PET-MAD, 64 runs (162 atoms): 2,042 to 5,028 s each on 4 vCPUs (AMD EPYC, Intel Xeon).", "r²SCAN relaxation, 128 runs (162 atoms): 118 to 1,230 s each on 16 vCPUs (AMD EPYC, Intel Xeon).", "HSE06 single point, 4 runs (162 atoms): 370 to 527 s each on 16 vCPUs (AMD EPYC)."]}